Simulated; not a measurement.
{"formula": "Sc8CoGa2", "space_group": "C2/m", "property": "magnetic ground state among collinear orders", "method": {"name": "r²SCAN", "program": "dft", "known_error": "On metals of V to Ni other than oxides and halides in our tests, it told rightly whether a magnet has a net moment or is an antiferromagnet in 82 of 96, made strong magnets' net moments 14% too large on average, and gave moments to 13 of 22 that have no magnetic order. Its competing phases and elements may have used any of our builds. Put on one zero, their energies agreed within 0.13 meV per atom in nine of ten, but about one magnetic run in fifty ended in another state."}, "notes": ["The moments are spins alone, and a site's is that within a sphere whose radius is about 0.4 of its atom's shortest bond.", "A label such as Sc2 counts that element's sites, in the structure's order.", "r²SCAN puts the magnetic metals Cr, Fe and Co too low in energy beside many of their compounds, so one that has been made can seem unstable, most of all where that element is among its competing phases.", "Plain r²SCAN's moments in the antiferromagnetic metals that we tested were about right where the measured ones are large, but 1 to 2 μB too high where those are about 2 μB or less. Plain r²SCAN also gives moments, small or large, to many metals that have no magnetic order."], "caution": "Some of these results are doubtful; see the notes after them.", "values": {"magnetic_order": "antiferromagnetic", "kind_of_order_is_decided_in_this_method": true, "net_moment_μB_per_formula_unit": 0.0, "site_moments_μB": {"Sc2": [0.16, -0.16], "Sc1": [0.11, -0.11], "Sc6": [0.27, -0.27], "Sc5": [0.06, -0.06], "Sc7": [0.06, -0.06], "Sc8": [0.04, -0.04], "Co": [1.23, -1.23]}, "list_of_orders": [{"order": "parallel spins", "energy_meV_per_magnetic_atom": 0}, {"order": "spins opposed in none of the Co–Co pairs at 4.78 Å, all at 6.23 Å and all at 8.57 Å", "energy_meV_per_magnetic_atom": 4.2}, {"order": "the ground state's order (spins opposed in none of the Co–Co pairs at 4.78 Å, half at 6.23 Å and none at 8.57 Å)", "energy_meV_per_magnetic_atom": 18.2}, {"order": "spins opposed in none of the Co–Co pairs at 4.78 Å, none at 6.23 Å and all at 8.57 Å", "energy_meV_per_magnetic_atom": 30}, {"order": "spins opposed in all of the Co–Co pairs at 4.78 Å, all at 6.23 Å and half at 8.57 Å", "energy_meV_per_magnetic_atom": 62}]}, "structure": {"cell": {"a": 16.616, "b": 4.752, "c": 12.399, "beta": 110.92}, "sites": [["Sc", "4i", 0.0904, 0, 0.9617], ["Sc", "4i", 0.0927, 0, 0.4762], ["Sc", "4i", 0.1418, 0, 0.2232], ["Sc", "4i", 0.1624, 0, 0.7406], ["Sc", "4i", 0.2916, 0, 0.0953], ["Sc", "4i", 0.3017, 0, 0.6041], ["Sc", "4i", 0.4757, 0, 0.3577], ["Sc", "4i", 0.4896, 0, 0.8566], ["Co", "4i", 0.0036, 0, 0.741], ["Ga", "4i", 0.3142, 0, 0.3841], ["Ga", "4i", 0.3351, 0, 0.9002]], "relaxed_in": "r²SCAN", "starting_structure": "a calculated one from the Alexandria database"}, "ground_state": {"method": "r²SCAN", "program": "dft", "energy_above_hull_meV_per_atom": 77}, "notes_on_the_results": {"notes": ["By their coarse meshes of k-points, the list's energies can be several meV off.", "The crystal's relaxation began in space group C2/m with 11 atoms in the primitive cell, and didn't keep that symmetry.", "Spins are parallel out to 5.93 Å, and opposed in all of the Co–Co pairs at 6.47 Å and in none at 7.60 Å. The spins form (001) layers 5.6 to 6.0 Å apart, two up and two down.", "This is the lowest state found from nine collinear starts. The list's distances and energies, per Co, are from rougher runs with fewer k-points, on the structure relaxed from parallel spins. With the two compared states relaxed and with the full k-points, this state lies 13.0 meV per Co below parallel spins. The list leaves out further states, from +36 up.", "This order ends lower than in the list, after a relaxation that strains the crystal by up to 1.1% and shifts atoms by up to 0.17 Å."]}}